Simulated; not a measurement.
{"formula": "Tl2BiF5", "space_group": "Immm", "property": "relaxed structure and formation energy", "method": {"name": "r²SCAN", "program": "dft", "known_error": "On oxides and halides in our tests, it missed measured formation enthalpies by 0.07 eV per atom and volumes by 1% on average. Its competing phases and elements may have used any of our builds. Put on one zero, their energies agreed within 0.13 meV per atom in nine of ten, but about one magnetic run in fifty ended in another state."}, "notes": ["A learned potential took the relaxation's first steps, and DFT finished it. No distortion of lower symmetry was looked for, except any that an order of spins or orbitals brings, so the crystal may be unstable against one.", "The values with spin–orbit coupling rest on a further run, with no atom moved. All the others leave it out. In our tests on four compounds of Pb, formation energies lay 0.12 eV per atom below measured enthalpies on average without the coupling, and 0.03 below with it.", "The hull is built from a list of measured and predicted phases of these elements, in the same method. Most of those were relaxed by a learned potential and then loosely by DFT, which in a few left the potential's cell as it was.", "Without spin–orbit coupling, which lowers free atoms of Tl, Pb, Bi and Po, the cohesive energy is too high.", "A label such as F1 counts that element's sites, in the structure's order.", "The formation energy is relative to hcp Tl, rhombohedral Bi and F₂ molecules.", "Without spin–orbit coupling, the gap in r²SCAN of a compound of Pb, Bi or Po can be far wider than the real one, as it is in PbTe and Bi₂Te₃.", "With spin–orbit coupling a gap in r²SCAN is usually too narrow, so it needn't be nearer the real one than the gap without."], "values": {"formation_energy_eV_per_atom": -2.217, "energy_above_hull_meV_per_atom": 50, "cohesive_energy_eV_per_atom": 3.57, "band_gap_eV": 3.99, "gap_is_direct": false, "least_direct_gap_eV": 4.08, "density_g_per_cm3": 7.0, "volume_Å3_per_atom": 21.13, "magnetic_order": "none", "formation_energy_with_spin_orbit_eV_per_atom": -2.095, "band_gap_with_spin_orbit_eV": 3.26, "least_direct_gap_with_spin_orbit_eV": 3.27, "dimensions_of_bonding": 3, "is_polar": false, "nearest_neighbours_Å": {"Bi–F": 2.26, "Tl–F": 2.68}, "neighbours": {"Tl": "6 F (2 at 2.68 and 4 at 2.84 Å)", "Bi": "6 F (4 at 2.26 and 2 at 2.29 Å) [BiF₆ octahedron, angles 83 to 97°]", "F1": "2 Bi at 2.29 Å (180° apart)", "F2": "1 Bi at 2.26 Å and 3 Tl (1 at 2.68 and 2 at 2.84 Å)"}, "shortest_distances_of_other_pairs_Å": {"Tl–Tl": 3.82, "Tl–Bi": 3.9}, "lowest_mixture_of_other_formulas": [{"formula": "TlBiF4", "space_group": "P2_1/c", "share_of_atoms": 0.75, "formation_energy_eV_per_atom": -2.395, "structure_is_by_analogy": true}, {"formula": "TlF", "space_group": "Pbcm", "share_of_atoms": 0.25, "formation_energy_eV_per_atom": -1.882, "structure_is_from": "the Materials Project"}], "energy_above_that_mixture_meV_per_atom": 50}, "structure": {"cell": {"a": 4.571, "b": 6.358, "c": 11.631}, "sites": [["Tl", "4i", 0, 0, 0.3357], ["Bi", "2a", 0, 0, 0], ["F", "2b", 0, 0.5, 0.5], ["F", "8l", 0, 0.2359, 0.1452]], "relaxed_in": "r²SCAN", "before_relaxation": {"source": "a calculated one from the Alexandria database", "space_group": "P-1", "cell": {"a": 4.611, "b": 6.422, "c": 7.031, "alpha": 64.8, "beta": 71.09, "gamma": 88.76}, "sites": [["Tl", "2i", 0.3295, 0.3312, 0.3345], ["Bi", "1a", 0, 0, 0], ["F", "1d", 0.5, 0, 0], ["F", "2i", 0.1338, 0.3719, 0.7257], ["F", "2i", 0.142, 0.9049, 0.7091]]}}, "notes_on_the_results": {"notes": ["The crystal's relaxation began in space group P-1 with 8 atoms in the primitive cell, and ended within 0.03 Å of the higher symmetry of space group Immm.", "Through its 6 F, Tl shares edges with 6 Tl and 1 Bi, and corners with 4 Bi. Through its 6 F, Bi shares edges with 2 Tl, and corners with 8 Tl and 2 Bi (Bi–F–Bi 180°).", "Another structure of this formula, one from Alexandria in space group Pnma, lies 35 meV per atom below the crystal. That structure has a formation energy of −2.252 eV per atom and 18.6 Å³ per atom, and is listed with 32 atoms in its primitive cell. On its own mesh of k-points, that structure's gap is 4.2 eV in r²SCAN.", "No moments survive from a start with parallel spins.", "The band gap is indirect, from a point near k = (0.5, 0.5, 0.5) to the zone-boundary point k = (0.5, 0.5, 0). At their nearest, the two edges' k-points lie 0.27 Å⁻¹ apart. The least direct gap lies at a point near k = (0.5, 0.5, 0.21). Here k is in the reciprocal axes of the conventional cell."]}, "run_times": {"relaxation_and_ground_state": ["The learned potential PET-MAD, first guess at the structure, which DFT may not use (8 atoms): 9 s on 4 vCPUs (Intel Xeon).", "r²SCAN single point, 2 runs (8 atoms): 6 s (36 k-points) and 18 s (64 k-points, spin-polarised) on 4 vCPUs (Intel Xeon).", "r²SCAN relaxation, 2 runs (8 atoms): 8 s (64 k-points, 7 steps) and 12 s (240 k-points, 2 steps) on 16 vCPUs (Intel Xeon).", "r²SCAN single point with band energies, 3 runs (8 atoms, 48 k-points): from 13 s (bands at 45 k-points) to 21 s (bands at 111 k-points) on 4 vCPUs (Intel Xeon), summing to 53 s.", "r²SCAN+SOC single point with band energies (8 atoms, 36 k-points, bands at 13 k-points): 16 s on 4 vCPUs (Intel Xeon).", "r²SCAN+SOC single point with band energies (8 atoms, 36 k-points, with a search for the band edges over many further k-points): 14 s on 16 vCPUs (Intel Xeon).", "Together these used 16 vCPU-minutes."]}}